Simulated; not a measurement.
{"formula": "La2NiRh4Ge3", "space_group": "P-4m2", "property": "Bader charges", "method": {"name": "r²SCAN, with Bader's analysis of the density", "program": "our DFT code", "known_error": "In our tests on over 100 crystals, our DFT code's and VASP's mean charges of an element differed by 0.01 e in the median, and by about 0.3 e at most, in perchlorates, where our DFT code's match a calculation with all the electrons."}, "notes": ["Sites are numbered by element in the order of the structure's list, and are given only where an element's atoms differ by 0.05 e or more.", "A Bader charge is not an oxidation state: in a salt it's usually smaller, and in an alloy it also counts how the atoms share the space.", "Our own script averages the atoms' charges, and gives any maximum of the density on a bond between two like atoms of a non-metal or metalloid to those atoms.", "Electrons between the atoms, as in an electride, count as an atom's unless the density has a maximum there.", "The remaining notes are on the crystal's structure and ground state.", "r²SCAN can give a metal moments that are too large, or that the real one lacks, and can choose the wrong order."], "caution": "The crystal's structure or ground state is in some doubt; see the notes after the results.", "structure": {"cell": {"a": 4.22, "c": 10.211}, "sites": [["La", "2g", 0, 0.5, 0.2419], ["Ni", "1a", 0, 0, 0], ["Rh", "1c", 0.5, 0.5, 0.5], ["Rh", "1d", 0, 0, 0.5], ["Rh", "2g", 0, 0.5, 0.8714], ["Ge", "1b", 0.5, 0.5, 0], ["Ge", "2g", 0, 0.5, 0.6276]], "relaxed_in": "r²SCAN", "starting_structure": "a calculated one from the Alexandria database"}, "values": {"mean_charges_e": {"La": 1.6, "Ni": -0.07, "Rh": -0.78, "Ge": -0.01}, "charges_of_unlike_sites_e": {"Rh1": -0.64, "Rh2": -0.63, "Rh3": -0.92}, "mean_basin_volumes_Å3": {"La": 20.5, "Ni": 13.6, "Rh": 19.6, "Ge": 16.2}}, "ground_state": {"method": "r²SCAN", "program": "our DFT code", "energy_above_hull_meV_per_atom": 38, "magnetic_order": "antiferromagnetic", "kind_of_order_is_decided_in_this_method": false}, "notes_on_the_results": {"notes": ["The remaining notes are on the crystal's structure and ground state.", "The magnetic order is undecided, since the lowest states are too close to rank with confidence."]}, "run_times": {"this_property": ["Our DFT code, r²SCAN single point with Bader charges (20 atoms, 288 k-points, spin-polarised): 73 s on 16 vCPUs (AMD EPYC)."]}}